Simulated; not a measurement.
{"formula": "CdCl2", "space_group": "R-3m", "property": "relaxed structure and ground state", "method": {"name": "vdW-DF3-opt2", "program": "VASP 6.6.1", "in_general": "The crystal is relaxed with density functional theory in VASP, a plane-wave PAW code, using vdW-DF3-opt2, a nonlocal van der Waals functional, with spin. DFT starts from a learned potential's guess (PET-MAD or PET-OMat) where that lies near the starting structure, and from the starting structure too where the guess goes far. A few collinear magnetic orders are tried wherever a moment survives, and the relaxation keeps the starting symmetry unless such an order lowers it. All this is at 0 K, for perfectly ordered crystals, without zero-point energy, spin–orbit coupling or a Hubbard U. VASP gives the energies, forces and stresses, and our own optimiser moves the atoms and the cell, with the stress corrected for the finite cutoff."}, "structure": {"cell": {"a": 3.841, "c": 17.369}, "sites": [["Cd", "3a", 0, 0, 0], ["Cl", "6c", 0, 0, 0.2503]], "relaxed_in": "vdW-DF3-opt2", "starting_structure": "a measured one from the Crystallography Open Database", "before_relaxation": {"space_group": "R-3m", "cell": {"a": 3.853, "c": 17.458}, "sites": [["Cd", "3a", 0, 0, 0], ["Cl", "6c", 0, 0, 0.25]]}}, "values": {"volume_Å3_per_atom": 24.66, "density_g_per_cm3": 4.12, "formation_energy_eV_per_atom": -1.264, "band_gap_eV": 3.28, "least_direct_gap_eV": 3.49, "magnetic_order": "none"}, "measured": ["Measured at an unlisted temperature: a = 3.853 Å and c = 17.458 Å (Zeitschrift für Kristallographie 74, 546, 1930; COD 1011332). Cells that old were often given in kX units, and so may be 0.2% too short. The relaxed volume is 1.1% smaller. In the measured cell, the relaxed fractional coordinates put every atom within 0.01 Å of its measured place."], "notes_on_the_results": {"notes": ["Relaxed CdCl₂: space group R-3m, 3 atoms in the primitive cell, 24.66 Å³ per atom, 4.12 g/cm³", "Neighbours: Cd has 6 Cl at 2.65 Å [CdCl₆ octahedron, angles 87 to 93°]. Cl has 3 Cd at 2.65 Å. The shortest Cd–Cd distance is 3.84 Å.", "The strongest bonds, judged by their lengths, form layers, and the shortest contact between those is Cl–Cl at 3.65 Å.", "Formation energy: −1.264 eV per atom, from hcp Cd (space group P6_3/mmc) and Cl₂ molecules.", "Magnetism: no moments survive from a start with parallel spins.", "Band gap (vdW-DF3-opt2): 3.28 eV, indirect, from the zone-boundary point k = (0, 0.5, 1) to Γ. The least direct gap is 3.49 eV, at Γ. Here k is in the reciprocal axes of the conventional cell."]}, "run_times": {"this_calculation": ["VASP, vdW-DF3-opt2 single point (3 atoms, 64 k-points, spin-polarised, light settings): 16 s on 16 vCPUs (Intel Xeon).", "The learned potential PET-OMat, finite-difference Hessian to precondition DFT's relaxation, 2 runs (3 atoms): 10 s each on 4 vCPUs (Intel Xeon).", "VASP, vdW-DF3-opt2 relaxation, 2 runs (3 atoms): 51 s (256 k-points, 3 steps) and 67 s (64 k-points, 5 steps) on 16 vCPUs.", "VASP, vdW-DF3-opt2 single point with band energies (3 atoms, 196 k-points, bands at 115 k-points): 33 s on 16 vCPUs (AMD EPYC).", "Together these used 46 vCPU-minutes."]}}